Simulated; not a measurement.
{"series": "Capture at the (+2/+1) level of C_Si in 4H-SiC, alone and with a neighbouring defect", "what_changes": "the neighbour", "about": "These values are gathered from the members' own records, and the series may have further members that aren't given here. A pair of members is compared in the methods that have both. The methods disagree on it if two put it in opposite orders, each by more than any stated margin, and it's otherwise too close to tell if one is within that margin. Signs are counted likewise. A percentage is null where the mean size is within the margin. Agreement between methods doesn't show that they're right.", "quantities": [{"quantity": "the level above the valence band, in eV", "methods_and_checks": ["DFT, in supercells of 120 to 224 sites, with the screened hybrid HSE06, r²SCAN with 1/ε∞ of exact exchange (DD-r²SCAN), the middle-range hybrid HISS and plain r²SCAN. Each has its own band edges and its own curves, along the line between the two charges' minima. A small v is a vacancy. HSE06's levels passed their lab check, missing 55 measured ones, mostly in Si, Ge and GaN, by 0.13 eV on average (10% of the gap), while HISS's and r²SCAN's failed it. HSE06's differences within a host missed by 0.14 eV, nearly their own mean size, its only three in oxides were about 0.4 eV too shallow, and no gate oxide or silicon nitride was checked."], "members": [{"member": "C_Si–C_Si", "note": "It lies on the quasi-cubic site of Si and the quasi-cubic site of Si. Its own record has further notes. It's outside the gap in r²SCAN.", "DD-r²SCAN": 0.14, "HISS": 0.39, "r²SCAN": -0.3}, {"member": "C_Si–C_i", "note": "It lies on the quasi-cubic site of Si. Its own record has further notes.", "HSE06": 1.13, "DD-r²SCAN": 1.18, "HISS": 1.3, "r²SCAN": 0.74}, {"member": "C_Si–N_i", "note": "It lies on the hexagonal site of Si. Its own record has further notes. The search for starts, in HSE06 or r²SCAN, met a state well under its own lowest C_Si–N_i(+1), at this charge or another, in which the host had rearranged further or another defect had formed. That state wasn't taken as a start.", "HSE06": 0.97, "DD-r²SCAN": 1.02, "HISS": 1.15}, {"member": "C_Si–O_C", "note": "It lies on the hexagonal site of C and the quasi-cubic site of Si.", "HSE06": 1.34, "DD-r²SCAN": 1.38, "HISS": 1.52, "r²SCAN": 0.94}, {"member": "C_Si–F_C", "note": "Its own record has further notes.", "HSE06": 1.78, "DD-r²SCAN": 1.88, "HISS": 2.16, "r²SCAN": 1.32}, {"member": "C_Si–S_C", "note": "It lies on the hexagonal site of C and the quasi-cubic site of Si. Its own record has further notes. The search for starts, in HSE06 or r²SCAN, met a state well under its own lowest C_Si–S_C(+2), at this charge or another, in which the host had rearranged further or another defect had formed. That state wasn't taken as a start.", "HSE06": 1.51, "DD-r²SCAN": 1.55, "HISS": 1.73, "r²SCAN": 1.09}, {"member": "C_Si–Cl_C", "note": "It lies on the hexagonal site of C and the quasi-cubic site of Si. Its own record has further notes.", "HSE06": 1.98, "DD-r²SCAN": 2.2, "HISS": 2.41, "r²SCAN": 1.61}]}, {"quantity": "the mean of the two charges' relaxation energies, in eV", "methods_and_checks": ["DFT, in supercells of 120 to 224 sites, with the screened hybrid HSE06, r²SCAN with 1/ε∞ of exact exchange (DD-r²SCAN), the middle-range hybrid HISS and plain r²SCAN. Each has its own band edges and its own curves, along the line between the two charges' minima. A small v is a vacancy. These missed their lab check: 20 in HSE06, mostly in GaN, were too large by 0.17 eV on average (53% of their mean), as an offset and not a factor, though changes within a host were good to 28%."], "members": [{"member": "C_Si–C_Si", "note": "It lies on the quasi-cubic site of Si and the quasi-cubic site of Si. Its own record has further notes.", "HSE06": 1.07, "DD-r²SCAN": 0.99, "HISS": 1.19, "r²SCAN": 0.56}, {"member": "C_Si–C_i", "note": "It lies on the quasi-cubic site of Si. Its own record has further notes.", "HSE06": 0.45, "DD-r²SCAN": 0.47, "r²SCAN": 0.42}, {"member": "C_Si–N_i", "note": "It lies on the hexagonal site of Si. Its own record has further notes.", "HSE06": 0.42, "DD-r²SCAN": 0.44, "HISS": 0.47, "r²SCAN": 0.39}, {"member": "C_Si–O_C", "note": "It lies on the hexagonal site of C and the quasi-cubic site of Si.", "HSE06": 0.38, "DD-r²SCAN": 0.4, "HISS": 0.43, "r²SCAN": 0.36}, {"member": "C_Si–F_C", "note": "Its own record has further notes. In DD-r²SCAN C_Si–F_C(+2) changes its electronic state on the way to the valence band, probably as its remaining electron hops to the carrier's atom.", "HSE06": 0.44, "HISS": 0.65, "r²SCAN": 0.41}, {"member": "C_Si–S_C", "note": "It lies on the hexagonal site of C and the quasi-cubic site of Si. Its own record has further notes.", "HSE06": 0.57, "DD-r²SCAN": 0.54, "r²SCAN": 0.44}, {"member": "C_Si–Cl_C", "note": "It lies on the hexagonal site of C and the quasi-cubic site of Si. Its own record has further notes.", "HSE06": 0.54, "DD-r²SCAN": 0.62, "r²SCAN": 0.51}]}, {"quantity": "the classical barrier to capturing an electron, in eV, where the level is in the gap and the curves give one under 2.5", "methods_and_checks": ["DFT, in supercells of 120 to 224 sites, with the screened hybrid HSE06, r²SCAN with 1/ε∞ of exact exchange (DD-r²SCAN), the middle-range hybrid HISS and plain r²SCAN. Each has its own band edges and its own curves, along the line between the two charges' minima. A small v is a vacancy. These missed their lab check: half of 16 in HSE06 were 0.12 to 2.3 eV where the measured activation energy is under 0.09, so a high one doesn't show that the real capture is slow."], "members": [{"member": "C_Si–C_Si", "note": "It lies on the quasi-cubic site of Si and the quasi-cubic site of Si. Its own record has further notes. HSE06's and HISS's rest on an extended curve.", "HISS": 0.08}, {"member": "C_Si–C_i", "note": "It lies on the quasi-cubic site of Si. Its own record has further notes. HSE06's and r²SCAN's rest on an extended curve."}, {"member": "C_Si–N_i", "note": "It lies on the hexagonal site of Si. Its own record has further notes. HSE06's is over 2.5."}, {"member": "C_Si–O_C", "note": "It lies on the hexagonal site of C and the quasi-cubic site of Si. DD-r²SCAN's rests on an extended curve."}, {"member": "C_Si–F_C", "note": "Its own record has further notes. HSE06's is not found, as the level stops moving."}, {"member": "C_Si–S_C", "note": "It lies on the hexagonal site of C and the quasi-cubic site of Si. Its own record has further notes. HSE06's, DD-r²SCAN's, HISS's and r²SCAN's rest on an extended curve."}, {"member": "C_Si–Cl_C", "note": "It lies on the hexagonal site of C and the quasi-cubic site of Si. Its own record has further notes. HSE06's is not found, as the level stops moving."}]}, {"quantity": "the classical barrier to capturing a hole, in eV, where the level is in the gap and the curves give one under 2.5", "methods_and_checks": ["DFT, in supercells of 120 to 224 sites, with the screened hybrid HSE06, r²SCAN with 1/ε∞ of exact exchange (DD-r²SCAN), the middle-range hybrid HISS and plain r²SCAN. Each has its own band edges and its own curves, along the line between the two charges' minima. A small v is a vacancy. These missed their lab check: half of 16 in HSE06 were 0.12 to 2.3 eV where the measured activation energy is under 0.09, so a high one doesn't show that the real capture is slow."], "members": [{"member": "C_Si–C_Si", "note": "It lies on the quasi-cubic site of Si and the quasi-cubic site of Si. Its own record has further notes."}, {"member": "C_Si–C_i", "note": "It lies on the quasi-cubic site of Si. Its own record has further notes.", "r²SCAN": 0.04}, {"member": "C_Si–N_i", "note": "It lies on the hexagonal site of Si. Its own record has further notes. HISS's rests on an extended curve.", "HSE06": 0.15, "DD-r²SCAN": 0.17, "HISS": 0.21, "r²SCAN": 0.02}, {"member": "C_Si–O_C", "note": "It lies on the hexagonal site of C and the quasi-cubic site of Si."}, {"member": "C_Si–F_C", "note": "Its own record has further notes. HSE06's is over 2.5. DD-r²SCAN's rests on an extended curve. In DD-r²SCAN C_Si–F_C(+2) changes its electronic state on the way to the valence band, probably as its remaining electron hops to the carrier's atom."}, {"member": "C_Si–S_C", "note": "It lies on the hexagonal site of C and the quasi-cubic site of Si. Its own record has further notes."}, {"member": "C_Si–Cl_C", "note": "It lies on the hexagonal site of C and the quasi-cubic site of Si. Its own record has further notes."}]}]}